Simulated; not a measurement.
{"formula": "CaMg(CO3)2", "space_group": "R-3", "property": "quasiparticle band gap", "method": {"name": "G₀W₀ from r²SCAN, without phonons or spin–orbit coupling", "program": "dft", "known_error": "In our tests on 11 crystals to which it gave over 7 eV, G₀W₀ from r²SCAN missed the measured band gap by 0.45 eV on average and by up to 0.9, and was too wide in all five oxides and too narrow in three of four fluorides."}, "notes": ["Excitons absorb light below this gap: by some tens of meV in a covalent semiconductor, by up to several tenths of an eV in an oxide, and by 1 to 4 eV where molecular ions or separate groups, such as NO₂⁻ or VO₄³⁻, hold them.", "The DFT code gives the quasiparticle levels, and our own scripts extrapolate them in plane waves and k-points and interpolate them onto a denser mesh of k-points.", "Coordinates of k are in the reciprocal axes of the conventional cell."], "structure": {"cell": {"a": 4.81, "c": 15.937}, "sites": [["Ca", "3a", 0, 0, 0], ["Mg", "3b", 0, 0, 0.5], ["C", "6c", 0, 0, 0.2427], ["O", "18f", 0.0342, 0.2826, 0.2437]], "relaxed_in": "r²SCAN", "starting_structure": "a measured one from the Crystallography Open Database"}, "values": {"band_gap_eV": 9.09, "gap_type": "indirect", "valence_top_at": "zone-boundary point k = (0.5, 0, 0.5)", "conduction_bottom_at": "near k = (0, 0, 1.18)", "least_direct_gap_eV": 9.66, "least_direct_gap_at": "near k = (0, 0, 0.89)", "numerical_error_eV": 0.08, "quasiparticle_weight_at_valence_top": 0.81, "quasiparticle_weight_at_conduction_bottom": 0.84, "gap_between_the_same_states_in_r²SCAN_eV": 5.88, "gap_between_the_same_states_with_bare_exchange_eV": 17.0}, "ground_state": {"method": "r²SCAN", "program": "dft", "energy_above_hull_meV_per_atom": 0, "band_gap_eV": 5.87, "magnetic_order": "none"}, "notes_on_the_results": {"notes": ["On 64 k-points, with the screening and the empty bands cut off at 100 eV, G₀W₀'s gap is an unconverged 8.75 eV. Extrapolating the mesh, from 32 and 64 points, changes that by 0.00 eV. Extrapolating the basis, by runs with harder PAW files and cutoffs of up to 400 eV on a coarser mesh, and by a remainder that is fitted to higher cutoffs in small cells, changes it by +0.34 eV. An edge lies between the mesh's points, where the correction is interpolated. The numerical error is about ±0.08 eV, mostly from the basis.", "Leaving out phonons usually makes so wide a gap wider than the real one, but G₀W₀ itself can fall short here, and the two errors then partly cancel: against measured gaps with the phonons' narrowing removed, G₀W₀ from r²SCAN was 0.3 eV too narrow in MgO and 0.9 in LiF."]}, "run_times": {"this_property": ["G₀W₀@r²SCAN quasiparticle energies with their ground state, 5 runs (10 atoms): from 5 s (4 k-points, 274 bands, 100 eV screening cutoff) to 28 s (4×4×4 k-mesh, 274 bands, 100 eV screening cutoff) on 4 vCPUs (Intel Xeon), summing to 89 s.", "G₀W₀@r²SCAN quasiparticle energies with their ground state (10 atoms, 4 k-points, 1,966 bands, 400 eV screening cutoff): 23 s on 16 vCPUs (Intel Xeon).", "r²SCAN single point with band energies (10 atoms, 98 k-points, bands at 10 k-points): 8 s on 4 vCPUs (Intel Xeon).", "Together these used 13 vCPU-minutes."]}}